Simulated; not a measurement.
{"formula": "Y2Pd4Ga3Al", "space_group": "P-4m2", "property": "Bader charges", "method": {"name": "r²SCAN, with Bader's analysis of the density", "program": "our DFT code", "known_error": "In our tests on over 100 crystals, our DFT code's and VASP's mean charges of an element differed by 0.01 e in the median, and by about 0.3 e at most, in perchlorates, where our DFT code's match a calculation with all the electrons."}, "notes": ["Sites are numbered by element in the order of the structure's list, and are given only where an element's atoms differ by 0.05 e or more.", "A Bader charge is not an oxidation state: in a salt it's usually smaller, and in an alloy it also counts how the atoms share the space.", "Our own script averages the atoms' charges, and gives any maximum of the density on a bond between two like atoms of a non-metal or metalloid to those atoms.", "Electrons between the atoms, as in an electride, count as an atom's unless the density has a maximum there."], "values": {"mean_charges_e": {"Y": 1.79, "Pd": -1.31, "Ga": 0.05, "Al": 1.52}, "charges_of_unlike_sites_e": {"Pd1": -0.72, "Pd2": -0.72, "Pd3": -1.9}, "mean_basin_volumes_Å3": {"Y": 16.0, "Pd": 23.1, "Ga": 16.2, "Al": 9.2}}, "structure": {"cell": {"a": 4.085, "c": 10.925}, "sites": [["Y", "2g", 0, 0.5, 0.2541], ["Pd", "1a", 0, 0, 0], ["Pd", "1b", 0.5, 0.5, 0], ["Pd", "2g", 0, 0.5, 0.639], ["Ga", "1c", 0.5, 0.5, 0.5], ["Ga", "2g", 0, 0.5, 0.8654], ["Al", "1d", 0, 0, 0.5]], "relaxed_in": "r²SCAN", "starting_structure": "a calculated one from the Alexandria database"}, "ground_state": {"method": "r²SCAN", "program": "our DFT code", "energy_above_hull_meV_per_atom": 39, "magnetic_order": "none"}, "run_times": {"this_property": ["Our DFT code, r²SCAN single point with Bader charges (10 atoms, 486 k-points): 50 s on 4 vCPUs (AMD EPYC)."]}}